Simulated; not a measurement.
{"formula": "PbICl", "space_group": "Pnma", "property": "band gap", "method": {"name": "HSE06, without phonons or spin–orbit coupling, but for the values that name the coupling", "program": "dft", "known_error": "In our tests on ten halides of Tl or Pb, HSE06 without spin–orbit coupling missed the measured gap by 0.3 eV on average, either way."}, "notes": ["HSE06's band edges were sought on its k-mesh, at points where the ground state's bands lie at or near their edges, and where its own levels pointed to a narrower gap. So a place that symmetry doesn't fix is usually taken from those bands, and is only rough.", "The change that spin–orbit coupling makes to the gap is from HSE06 made self-consistent with it.", "In our tests on five halides of Tl or Pb, HSE06's gap with the coupling was 0.4 to 1.0 eV narrower than the measured one.", "Coordinates of k are in the reciprocal axes of the conventional cell."], "caution": "The crystal's structure or ground state is in some doubt; see the notes after the results.", "structure": {"cell": {"a": 8.177, "b": 4.59, "c": 9.634}, "sites": [["Pb", "4c", 0.2069, 0.25, 0.1237], ["I", "4c", 0.4689, 0.25, 0.8304], ["Cl", "4c", 0.3598, 0.25, 0.4405]], "relaxed_in": "r²SCAN+rVV10", "starting_structure": "a calculated one from the Materials Project"}, "values": {"band_gap_eV": 3.54, "gap_type": "indirect", "valence_top_at": "Γ", "conduction_bottom_at": "near k = (0.37, 0.24, 0)", "least_direct_gap_eV": 3.59, "least_direct_gap_at": "near k = (0.34, 0.24, 0)", "band_gap_with_spin_orbit_eV": 2.77, "least_direct_gap_with_spin_orbit_eV": 2.82}, "ground_state": {"method": "r²SCAN+rVV10", "program": "dft", "energy_above_hull_meV_per_atom": 0, "band_gap_eV": 3.12, "band_gap_with_spin_orbit_eV": 2.35, "magnetic_order": "none"}, "notes_on_the_results": {"notes": ["The remaining notes are on the crystal's structure and ground state.", "Learned potentials relaxed some other structures of this formula and put them higher, and DFT didn't calculate them, so one may still be lower."]}, "run_times": {"this_property": ["HSE06 single point with band energies, 2 runs (12 atoms): 18 s (12 k-points, bands at 3 k-points) and 64 s (16 k-points, bands at 10 k-points) on 16 vCPUs.", "HSE06+SOC single point with band energies (12 atoms, 12 k-points, bands at 3 k-points): 79 s on 32 vCPUs (AMD EPYC).", "Together these used 64 vCPU-minutes."]}}